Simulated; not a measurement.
{"formula": "Ca2TeS", "space_group": "P6_3/mmc", "property": "refractive index and optical absorption", "method": {"name": "r²SCAN+rVV10 by independent particles, moved to HSE06's gap, without excitons, local fields, phonons or spin–orbit coupling", "program": "dft", "known_error": "In our tests on 54 crystals with direct gaps over 1.2 eV, it missed the refractive index measured below the gap by 3% on average, while Abbe numbers were about a quarter too high, and absorption near the edge was often only half the measured."}, "notes": ["If p, d or f levels of Te form a band edge, spin–orbit coupling mixes them, which can shrink the spread between polarisations.", "The onsets share the error of HSE06's gap. In our tests on 150 semiconductors to which it gave 1 to 4 eV, HSE06 missed the measured gap by 0.3 eV on average, and was up to about 1 eV too narrow in ionic ones.", "The remaining notes are on the crystal's structure and ground state.", "The gap in r²SCAN+rVV10 is typically 20 to 30% too narrow, by our tests.", "With spin–orbit coupling a gap in r²SCAN+rVV10 is usually too narrow, so it needn't be nearer the real one than the gap without."], "caution": "Some of these results are doubtful; see the notes after them.", "structure": {"cell": {"a": 4.222, "c": 14.106}, "sites": [["Ca", "4f", "1/3", "2/3", 0.6113], ["Te", "2c", "1/3", "2/3", 0.25], ["S", "2a", 0, 0, 0]], "relaxed_in": "r²SCAN+rVV10", "starting_structure": "a calculated one from the Alexandria database"}, "values": {"refractive_index_at_long_wavelengths": 2.33, "electronic_permittivity": 5.41, "refractive_index_at_589_nm": 2.48, "refractive_index_at_589_nm_by_polarisation": {"across c": 2.48, "along c": 2.47}, "birefringence_at_long_wavelengths": 0.015, "birefringence_at_589_nm": 0.005, "abbe_number": null, "onset_of_direct_absorption_at_1_per_μm_eV": 3.1, "onset_above_band_gap_eV": 0.97, "onset_of_direct_absorption_at_10_per_μm_eV": 3.31, "direct_absorption_at_589_nm_per_μm": 0, "efficiency_of_an_ideal_solar_cell_0.5_μm_thick_by_direct_absorption_percent": 2.2}, "ground_state": {"method": "r²SCAN+rVV10", "program": "dft", "energy_above_hull_meV_per_atom": 62, "magnetic_order": "none"}, "notes_on_the_results": {"notes": ["Every transition is moved up by 0.52 eV, which makes the least direct gap 3.10 eV, as in HSE06. The band gap in HSE06 is 2.12 eV, and without phonons nothing is absorbed between the two.", "The transition across r²SCAN+rVV10's least direct gap, at M, is allowed: its Kane energy 2|p|²/m is 1.54 eV, as a mean over polarisations (2.3 across c and 0.00 along c). That is summed over the 2 transitions within about 0.03 eV of the lowest.", "Some polarisation reaches 1 per μm at 3.10 eV, and at 3.71 eV all of them do, a spread of 0.62 eV. By axis, it is first reached at 3.10 eV across c and 3.71 eV along c.", "Up to 10 eV, the mean ε₂, smoothed by 0.1 eV, has a peak of 7.9 at 5.0 eV.", "The mean index rises by 0.1349 from 656 to 486 nm, for an Abbe number of 10.9, which doesn't count, since with phonons the crystal would absorb some of that light across its indirect gap.", "Sunlight (AM1.5G) offers 12.0 mA/cm² above the band gap of 2.12 eV, of which a film 500 nm thick on a mirror, with no reflection at its front, absorbs 1.3 by direct transitions. With only the radiative loss of a perfect absorber with that gap, a film's efficiency would be 2.2%. With so indirect a gap a real film also absorbs with a phonon's help, as silicon does, and could be far more efficient.", "Spin–orbit coupling, which is left out, narrows the least direct gap by 0.18 eV, and may move the onsets by as much."]}, "run_times": {"this_property": ["HSE06 single point (8 atoms, 72 k-points): 9 s on 16 vCPUs (AMD EPYC).", "r²SCAN+rVV10 single point with independent-particle optics (8 atoms, 98 k-points, 102 bands, k·p interpolation between the k-points): 41 s on 4 vCPUs (AMD EPYC).", "r²SCAN+rVV10 single point with independent-particle optics (8 atoms, 98 k-points, 1 k-point for the optics, 38 empty bands): 15 s on 4 vCPUs (AMD EPYC).", "Together these used 6.1 vCPU-minutes."]}}